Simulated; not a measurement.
{"conductor": "Al (fcc)", "space_group": "Fm-3m (225)", "shape": "a free-standing (110) film", "atoms_in_the_bare_cut's_repeat": "Al21", "nominal_thickness_nm_at_r²SCAN's_lattice": 2.96, "series": ["The (110) films of Al (fcc)", "Conductors' bare films of about 3 nm in thickness"], "about": "The ballistic conductance counts the channels that are open along the current, with the atoms at rest. It's the most that this perfect periodic structure could pass, with ideal contacts, and isn't a resistivity: a real line conducts far less once it's longer than a mean free path, and roughness can scatter its surface's states most.", "method": "Plane-wave PAW DFT in VASP, in r²SCAN, PBEsol and RPBE, at 450 eV, with the datasets Al, about 15 Å of vacuum and no dipole correction. The structure is r²SCAN's, and in PBEsol and RPBE it's scaled evenly to that method's own bulk volume, without being relaxed again. The self-consistent run, which gives the work function, has a Gaussian smearing of 0.06 eV, and k-points that span 96 Å or more. In its fixed potential we took the bands and their slopes at 192 k-points in r²SCAN. Our own script then continued each level linearly across its cell of that mesh, found the chemical potential at 300 K, and averaged the number of open channels over the electrons' energies. The bulk's values are calculated likewise, along the same direction. The nominal thickness is that of a layer that holds the conductor's atoms at the bulk's mean volume for an atom. The excess energy is at 0 K, over as much of the bulk crystal as its atoms make. 1 fΩ m² is 10⁻¹⁵ Ω m², and one quantum is 77.5 µS.", "structure_found_by": "It's a flat cut through the crystal. It keeps r²SCAN's bulk lattice along its plane, in the shortest repeat. PBEsol relaxed all its atoms, both as cut and from a shaken start with no symmetry. The shaken one ended no lower, to within 7 meV, so r²SCAN then relaxed the other. Longer repeats and other packings weren't searched, so it needn't be the lowest form, and a real film might reconstruct or break up. r²SCAN's relaxation has 0.1 eV of smearing, and k-points that span 40 Å or more. With those it also tried a start with parallel moments and one with mixed signs. No moment of 0.1 μB stayed that lowers the cell by 3 meV, so the final runs start with no spin.", "tests": "Our sums gave free electrons' exact conductance within 1% in one, two and three dimensions, but they can miscount at a node or a small gap, usually upwards, unless the mesh there is very fine. Several metals' bulk conductances are within about 1% of those that a second code, our DFT code, gave by another method, and CoSi's and CuAl2's within 3%. A finer mesh moved most tested bulks' by at most about 1%. In seven films, of Cu, Ru, Mo, NiAl, MoP, CoSi and NbAs, a cutoff of 600 eV, 5 Å more vacuum, denser k-points or a finer mesh for the bands moved r²SCAN's conductance by at most 1.1%, its excess energy by 0.4% and its work function by 0.03 eV (0.7%). ", "lab_check": "The conductance hasn't been checked against measurements. The work functions missed our check, on 24 clean faces of ten elements, in films of 1.5 nm or more, against Derry, Kern and Worth's recommended values (as arXiv:1902.07811 quotes them). On average r²SCAN's were 0.28 eV (5.9%) off, PBEsol's 0.20 eV (4.2%) and RPBE's 0.41 eV (8.7%), mostly too low, where our mark was 5%. Their changes between faces were 38 to 43% off, against a mark of 35%, though about 89% had the right sign.", "results": {"r²SCAN": {"ballistic_conductance_along": {"[1-10]": {"in_quanta_of_2e2_over_h_per_nm_of_width": 46.8, "per_area_of_the_cross_section_per_fOhm_m2": 1.23, "the_bulk's_per_fOhm_m2": 1.37, "over_the_bulk's": 0.892, "quanta_with_the_chemical_potential_shifted_by_eV": {"-0.2": 45.7, "-0.1": 46.6, "+0.1": 47.1, "+0.2": 46.5}, "conductivity_over_the_bulk's_if_all_states_had_one_lifetime": 0.78}, "[001]": {"in_quanta_of_2e2_over_h_per_nm_of_width": 46.5, "per_area_of_the_cross_section_per_fOhm_m2": 1.22, "the_bulk's_per_fOhm_m2": 1.48, "over_the_bulk's": 0.824, "quanta_with_the_chemical_potential_shifted_by_eV": {"-0.2": 44.5, "-0.1": 46.6, "+0.1": 44.3, "+0.2": 43.7}, "conductivity_over_the_bulk's_if_all_states_had_one_lifetime": 0.689}}, "density_of_states_at_the_chemical_potential_per_eV_and_atom_of_the_conductor": 0.421, "the_bulk's_density_of_states": 0.375, "work_function_eV": 4.09, "excess_energy_eV_per_atom": 0.076, "excess_energy_per_nominal_surface_J_m2": 1.13}, "PBEsol": {"lengths_scaled_by": 1.0072, "ballistic_conductance_along": {"[1-10]": {"in_quanta_of_2e2_over_h_per_nm_of_width": 49.2, "per_area_of_the_cross_section_per_fOhm_m2": 1.28, "the_bulk's_per_fOhm_m2": 1.46, "over_the_bulk's": 0.879, "quanta_with_the_chemical_potential_shifted_by_eV": {"-0.2": 47.4, "-0.1": 49.0, "+0.1": 49.5, "+0.2": 50.7}, "conductivity_over_the_bulk's_if_all_states_had_one_lifetime": 0.764}, "[001]": {"in_quanta_of_2e2_over_h_per_nm_of_width": 48.6, "per_area_of_the_cross_section_per_fOhm_m2": 1.26, "the_bulk's_per_fOhm_m2": 1.55, "over_the_bulk's": 0.817, "quanta_with_the_chemical_potential_shifted_by_eV": {"-0.2": 47.2, "-0.1": 49.2, "+0.1": 47.3, "+0.2": 47.1}, "conductivity_over_the_bulk's_if_all_states_had_one_lifetime": 0.705}}, "density_of_states_at_the_chemical_potential_per_eV_and_atom_of_the_conductor": 0.447, "the_bulk's_density_of_states": 0.405, "work_function_eV": 4.09, "excess_energy_eV_per_atom": 0.079, "excess_energy_per_nominal_surface_J_m2": 1.16}, "RPBE": {"lengths_scaled_by": 1.0187, "ballistic_conductance_along": {"[1-10]": {"in_quanta_of_2e2_over_h_per_nm_of_width": 49.6, "per_area_of_the_cross_section_per_fOhm_m2": 1.27, "the_bulk's_per_fOhm_m2": 1.44, "over_the_bulk's": 0.883, "quanta_with_the_chemical_potential_shifted_by_eV": {"-0.2": 47.3, "-0.1": 49.0, "+0.1": 50.1, "+0.2": 51.0}, "conductivity_over_the_bulk's_if_all_states_had_one_lifetime": 0.767}, "[001]": {"in_quanta_of_2e2_over_h_per_nm_of_width": 47.8, "per_area_of_the_cross_section_per_fOhm_m2": 1.23, "the_bulk's_per_fOhm_m2": 1.53, "over_the_bulk's": 0.804, "quanta_with_the_chemical_potential_shifted_by_eV": {"-0.2": 46.6, "-0.1": 48.4, "+0.1": 46.6, "+0.2": 46.6}, "conductivity_over_the_bulk's_if_all_states_had_one_lifetime": 0.698}}, "density_of_states_at_the_chemical_potential_per_eV_and_atom_of_the_conductor": 0.453, "the_bulk's_density_of_states": 0.411, "work_function_eV": 3.99, "excess_energy_eV_per_atom": 0.064, "excess_energy_per_nominal_surface_J_m2": 0.92}}, "agreement_on_the_conductance_per_area": {"[1-10]": {"range_across_methods_as_percent_of_their_mean": 4, "it_is": "below the bulk's in every method"}, "[001]": {"range_across_methods_as_percent_of_their_mean": 4, "it_is": "below the bulk's in every method"}}, "inside_the_film": {"about": "In r²SCAN. The shares of the conductance along [1-10] weigh each state by its projections on the atoms' spheres, which favour d orbitals.", "layers": 21, "spacings_of_the_top_layers_in_the_bulk_and_here_A": [[1.41, 1.31], [1.41, 1.458], [1.41, 1.381]], "percent_of_the_conductance_by_layer_from_the_top": [["Al", 5.3], ["Al", 4.8], ["Al", 4.6], ["Al", 4.7], ["Al", 4.8], ["Al", 4.6], ["Al", 4.8], ["Al", 4.7], ["Al", 4.7], ["Al", 4.7], ["Al", 4.6], ["Al", 4.7], ["Al", 4.7], ["Al", 4.7], ["Al", 4.8], ["Al", 4.6], ["Al", 4.8], ["Al", 4.7], ["Al", 4.6], ["Al", 4.8], ["Al", 5.3]], "surface_states": {"about": "States with over three quarters of their weight within 5 Å of the outermost atoms. We haven't tested which of them are topological.", "percent_of_the_conductance": 0, "percent_of_the_atoms_that_lie_there": 38}}, "structure_in_r²SCAN": {"repeat_A": [[2.8202, 0.0, 0.0], [0.0, 3.9884, 0.0]], "currents'_directions": {"[1-10]": [1.0, 0.0, 0.0], "[001]": [0.0, 1.0, 0.0]}, "atoms_A": [["Al", 0.0, 0.0, 7.534], ["Al", 1.41, 1.994, 8.844], ["Al", 0.0, 0.0, 10.302], ["Al", 1.41, 1.994, 11.683], ["Al", 0.0, 0.0, 13.116], ["Al", 1.41, 1.994, 14.532], ["Al", 0.0, 0.0, 15.946], ["Al", 1.41, 1.994, 17.356], ["Al", 0.0, 0.0, 18.766], ["Al", 1.41, 1.994, 20.184], ["Al", 0.0, 0.0, 21.6], ["Al", 1.41, 1.994, 23.016], ["Al", 0.0, 0.0, 24.434], ["Al", 1.41, 1.994, 25.844], ["Al", 0.0, 0.0, 27.254], ["Al", 1.41, 1.994, 28.668], ["Al", 0.0, 0.0, 30.084], ["Al", 1.41, 1.994, 31.517], ["Al", 0.0, 0.0, 32.898], ["Al", 1.41, 1.994, 34.356], ["Al", 0.0, 0.0, 35.666]]}, "run_times": ["r²SCAN relaxation of a bulk crystal, in VASP, 2 runs (1 atoms): 12 to 28 s each on 16 vCPUs (AMD EPYC).", "r²SCAN bands of a bulk crystal, in VASP (1 atoms): 173 s on 16 vCPUs (AMD EPYC).", "PBEsol relaxation of a bulk crystal, in VASP, 2 runs (1 atoms): 6 to 7 s each on 16 vCPUs (AMD EPYC).", "PBEsol bands of a bulk crystal, in VASP (1 atoms): 65 s on 16 vCPUs (AMD EPYC).", "RPBE relaxation of a bulk crystal, in VASP, 2 runs (1 atoms): 6 to 8 s each on 16 vCPUs (AMD EPYC).", "RPBE bands of a bulk crystal, in VASP (1 atoms): 56 s on 16 vCPUs (AMD EPYC).", "PBEsol relaxation of a film, in VASP, 2 runs (21 atoms): 341 to 518 s each on 16 vCPUs (AMD EPYC, Intel Xeon).", "r²SCAN relaxation of a film, in VASP (21 atoms): 1,233 s on 16 vCPUs (Intel Xeon).", "r²SCAN single point of a film, in VASP, 2 runs (21 atoms): 791 to 1,742 s each on 16 vCPUs (Intel Xeon).", "r²SCAN bands of a film, in VASP (21 atoms): 4,875 s on 16 vCPUs (AMD EPYC).", "r²SCAN single point of a bulk crystal, in VASP (1 atoms): 405 s on 16 vCPUs (AMD EPYC).", "PBEsol bands of a film, in VASP (21 atoms): 1,507 s on 16 vCPUs (Intel Xeon).", "PBEsol single point of a bulk crystal, in VASP (1 atoms): 137 s on 16 vCPUs (AMD EPYC).", "RPBE bands of a film, in VASP (21 atoms): 1,386 s on 16 vCPUs (AMD EPYC).", "RPBE single point of a bulk crystal, in VASP (1 atoms): 217 s on 16 vCPUs (Intel Xeon)."]}